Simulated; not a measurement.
{"material": "amorphous SiO₂/largely crystalline HfO₂ with an oxide layer of 50% Mg and 50% Nb, at 10.9×10¹⁴ cations/cm²", "family": "thinner and thicker dipole layers between amorphous silica and largely crystalline hafnia", "design": {"dopant": "Mg", "codopant": "Nb", "share": 50, "cations": 12}, "added_cations_1e14_per_cm2": {"Mg": 5.44, "Nb": 5.44}, "method": "Learned potentials made this structure. NEP89 quenched the two films, and PET-MAD relaxed them, and then, with every mass set to 25 u, melted the middle of the stack at 5000 K, held it at 3200 K for 4.5 ps, cooled it to 1400 K in 9 ps and then to 100 K, and relaxed it. r²SCAN at 500 eV (PAW, Γ point, dipole correction) then relaxed it for up to 12 steps, towards 0.12 eV/Å. Atoms tagged 0 stayed where the potentials put them, and those tagged 2 moved as one body. The undoped stacks' and crystalline oxides' values were calculated beforehand in the DFT code, with the same PAW files. A threshold shift is the vacuum step of a blank, which is the same stack with a layer of HfO₂, less this stack's. The blank's layer has as many cations as this one. What HSE06 adds to the blank is taken from a blank with eight. No cell was tested for whether bonds still join the silica to the hafnia.", "check_against_measurements": "At this dose the method failed its check. With La, Al and Y, mean shifts from the blank were 0.37 V off, where predicting no shift gives 0.29, though the three came out in the measured order. From the stack with no layer, which wasn't the check's zero, they were 0.20 V off. The measured values were interpolated or scaled from other doses, and the other elements and quantities are unchecked at this one. Measured with Mg alone, in other stacks: −0.2 V (Ritzenthaler et al., ICICDT 2015) and −0.5 V (Sato et al., VLSI Symposium 2008), both at unknown doses. No measured shift was compared for Nb.", "limits": "There is no silicon channel, gate metal or fixed charge, and the layer was put at the interface by hand. The potentials have no explicit long-range electrostatics. PET-MAD's energies favour large dipoles more than r²SCAN's do, so it probably exaggerates differences between layers. The slab's free faces can set its gap. The melt's height is fixed by an assumed volume for each oxide, which the added thickness mostly repeats.", "note": "This is one small glass. Its step scatters from glass to glass by 0.6 to 1.2 V, depending on the layer, so only the mean of many is a prediction. A state's shares are as the DFT code divides it among the atoms, and another division would give other shares.", "zero_of_the_shifts": "The blank only adds HfO₂ to HfO₂, which should shift nothing, yet its vacuum step lies 0.41 ± 0.05 V from that of the stack with no layer, for an unknown cause. So the zero of these shifts is unsure by about that much, and those from the blank were mostly more negative than the measured ones. This layer's mean shift is negative from the blank and positive from the stack with no layer, so the calculation doesn't show which way it moves a threshold.", "threshold_shift_of_all_cells_V": {"mean": -0.16, "standard_error": 0.075, "cells": 128, "mean_from_the_stack_with_no_layer": 0.25}, "r2SCAN": {"vacuum_step_hafnia_less_silica_eV": -3.21, "slab_gap_eV": 2.531, "highest_filled_state_shares": {"O": 0.95, "Si": 0.05, "Hf": 0.0, "Nb": 0.0, "Mg": 0.0}, "lowest_empty_state_shares": {"O": 0.34, "Si": 0.0, "Hf": 0.05, "Nb": 0.61, "Mg": 0.0}, "threshold_shift_V": 1.455, "largest_force_left_eV_per_angstrom": 0.514, "dopants": {"Mg": {"effective_coordination_number": 4.56, "oxygen_bond_angstrom": 2.026, "share_of_its_oxygens_on_Si": 0.28, "share_of_its_oxygens_on_Hf": 0.56}, "Nb": {"effective_coordination_number": 4.21, "oxygen_bond_angstrom": 1.889, "share_of_its_oxygens_on_Si": 0.35, "share_of_its_oxygens_on_Hf": 0.46}}, "Si_O_Si_bridges": 42, "oxygens_on_one_Si": 13, "O_O_bonds": 0}, "structure_from_the_learned_potentials": {"cell_angstrom": [10.5, 10.5, 30.0], "elements": "O Si O Si O O O O O O Si O Si O O O O Si O Si O O O Si O O Si O O O O Si Si Si O O Si O Si O O O O O O O Si Si Si O Si O Si Si O Si O O O O Si O Si Si O O O O O O Si O O Hf O O Hf Hf Hf Hf O Hf O O Hf O Hf Hf Hf Hf O Hf O O O Hf O O Hf Hf O O O O O O O O O O O Hf Hf O O O O O Hf O Hf Hf O Hf Hf O O O Hf O O O O O O O Hf O O O O O O O O O O Nb Mg O O O Nb O O O Nb O O Mg Nb Mg O O O O Mg O Mg Nb O O O Nb Mg O O", "tags": "011100111010010010100100011001100000111000110001110100000111101111111011211212222112122221111221122112222122121211212221211211122221121111121211111111111111111111111111111111111", "positions_angstrom": [[3.092, 1.121, 7.533], [1.373, 0.223, 11.25], [5.46, 6.037, 9.421], [8.298, 8.275, 10.599], [2.183, 6.984, 5.742], [3.866, 6.94, 7.783], [1.999, 2.316, 9.434], [9.792, 7.989, 9.965], [4.577, 2.017, 10.317], [9.058, 6.115, 8.451], [5.778, 1.71, 11.35], [5.565, 9.463, 7.375], [1.804, 0.98, 8.499], [0.414, 5.571, 10.293], [3.583, 2.873, 5.719], [0.832, 9.074, 6.381], [9.474, 2.884, 10.174], [8.568, 6.41, 6.941], [1.605, 10.344, 9.668], [7.041, 9.083, 7.936], [3.903, 4.361, 8.016], [1.744, 0.056, 14.384], [1.005, 6.893, 8.054], [4.42, 4.039, 6.502], [9.868, 6.897, 6.052], [7.605, 6.82, 10.923], [5.52, 2.494, 17.028], [9.535, 0.22, 5.372], [8.294, 2.97, 8.002], [2.63, 1.16, 11.715], [5.631, 0.428, 12.322], [8.001, 0.454, 5.905], [0.483, 0.132, 6.107], [3.167, 1.306, 5.928], [6.786, 10.088, 5.167], [8.024, 4.979, 6.318], [1.749, 4.973, 11.093], [5.61, 5.492, 11.897], [5.365, 4.459, 13.07], [7.524, 7.674, 7.183], [7.779, 2.079, 5.727], [0.487, 0.898, 7.554], [7.247, 8.938, 9.507], [0.692, 3.767, 11.921], [7.997, 10.326, 7.434], [5.934, 3.531, 6.709], [3.774, 6.914, 6.138], [7.983, 2.989, 9.62], [3.042, 2.375, 10.69], [4.164, 6.674, 15.467], [7.532, 3.424, 6.65], [3.968, 4.715, 13.83], [3.947, 5.738, 8.889], [5.308, 9.598, 5.778], [4.627, 8.132, 5.427], [0.841, 7.464, 6.53], [4.285, 0.281, 5.36], [3.127, 8.34, 17.538], [7.099, 1.812, 10.395], [0.073, 1.104, 11.666], [10.077, 2.667, 11.644], [4.343, 5.45, 5.674], [10.386, 6.646, 9.236], [6.525, 5.697, 10.561], [7.25, 4.332, 10.117], [2.492, 8.029, 14.065], [3.005, 3.839, 11.294], [2.815, 5.813, 10.005], [5.858, 0.942, 17.43], [1.712, 0.873, 5.296], [1.372, 9.11, 13.675], [5.685, 2.892, 12.604], [4.02, 3.094, 22.826], [10.14, 4.623, 16.221], [2.866, 1.221, 21.133], [9.22, 8.341, 24.78], [1.818, 8.317, 19.427], [0.017, 3.09, 24.409], [2.606, 8.342, 23.308], [5.269, 3.09, 24.41], [6.74, 10.09, 23.018], [7.064, 8.462, 19.393], [0.155, 1.512, 20.404], [9.269, 6.589, 22.823], [9.597, 10.098, 20.744], [9.22, 1.343, 24.78], [0.017, 6.589, 24.408], [0.018, 10.089, 24.409], [7.854, 1.34, 23.305], [1.763, 4.98, 19.233], [2.939, 8.456, 21.13], [4.321, 3.166, 20.558], [5.887, 5.689, 17.557], [9.269, 10.089, 22.823], [3.971, 8.343, 24.784], [7.167, 4.706, 18.945], [2.767, 3.033, 19.199], [3.97, 4.847, 24.785], [2.604, 4.843, 23.309], [4.393, 6.484, 20.873], [6.719, 3.205, 16.23], [1.161, 4.84, 24.831], [3.97, 1.343, 24.783], [9.22, 4.842, 24.781], [1.492, 6.592, 23.02], [3.219, 6.622, 19.294], [9.271, 3.09, 22.822], [6.414, 8.339, 24.829], [0.151, 4.676, 20.523], [6.742, 3.09, 23.02], [8.937, 8.348, 16.901], [5.268, 10.089, 24.41], [1.83, 1.21, 19.345], [8.184, 8.463, 21.155], [6.413, 1.34, 24.831], [8.373, 10.072, 19.116], [1.491, 3.09, 23.021], [1.492, 10.092, 23.02], [7.855, 4.84, 23.305], [4.219, 2.452, 16.06], [2.604, 1.341, 23.309], [9.576, 6.537, 20.641], [0.201, 8.331, 20.876], [7.854, 8.341, 23.306], [4.43, 10.194, 20.803], [2.933, 4.82, 21.137], [8.041, 2.907, 19.244], [4.02, 10.091, 22.825], [5.268, 6.589, 24.409], [6.741, 6.59, 23.018], [4.02, 6.593, 22.825], [8.177, 4.827, 21.108], [8.227, 1.247, 21.233], [1.162, 8.34, 24.833], [8.0, 6.64, 19.339], [5.39, 1.526, 20.849], [9.306, 3.057, 20.754], [5.508, 4.888, 20.451], [1.93, 1.281, 17.265], [1.162, 1.339, 24.833], [0.616, 9.953, 18.949], [6.413, 4.839, 24.831], [3.081, 5.102, 17.421], [5.538, 8.081, 20.705], [7.356, 8.639, 14.507], [0.736, 4.02, 17.788], [4.433, 10.075, 15.699], [0.982, 1.23, 15.658], [7.202, 9.988, 13.062], [3.297, 10.256, 19.079], [10.442, 8.643, 14.278], [5.815, 10.071, 19.36], [8.88, 7.937, 15.118], [8.382, 9.199, 11.865], [1.351, 9.347, 12.092], [0.624, 6.706, 19.059], [4.196, 6.604, 17.25], [8.542, 4.887, 17.455], [9.866, 0.633, 16.152], [9.596, 9.958, 17.624], [2.6, 6.12, 14.151], [7.1, 5.188, 16.0], [1.165, 3.028, 15.353], [5.722, 8.235, 17.638], [6.992, 1.132, 14.416], [5.454, 3.178, 18.562], [2.606, 3.298, 16.825], [1.93, 5.931, 12.463], [4.945, 0.97, 14.366], [4.646, 9.788, 17.45], [6.653, 4.564, 14.111], [8.812, 6.062, 15.184], [1.206, 5.697, 15.272], [7.671, 2.826, 14.246], [6.897, 1.263, 19.461], [9.116, 3.214, 15.296], [8.789, 2.701, 12.716]]}, "structure_after_r2SCAN": {"cell_angstrom": [10.5, 10.5, 30.0], "elements": "O Si O Si O O O O O O Si O Si O O O O Si O Si O O O Si O O Si O O O O Si Si Si O O Si O Si O O O O O O O Si Si Si O Si O Si Si O Si O O O O Si O Si Si O O O O O O Si O O Hf O O Hf Hf Hf Hf O Hf O O Hf O Hf Hf Hf Hf O Hf O O O Hf O O Hf Hf O O O O O O O O O O O Hf Hf O O O O O Hf O Hf Hf O Hf Hf O O O Hf O O O O O O O Hf O O O O O O O O O O Nb Mg O O O Nb O O O Nb O O Mg Nb Mg O O O O Mg O Mg Nb O O O Nb Mg O O", "tags": "011100111010010010100100011001100000111000110001110100000111101111111011211212222112122221111221122112222122121211212221211211122221121111121211111111111111111111111111111111111", "positions_angstrom": [[3.092, 1.121, 7.533], [1.527, 0.239, 11.232], [5.462, 5.952, 9.484], [8.36, 8.297, 10.544], [2.183, 6.984, 5.742], [3.866, 6.94, 7.783], [2.057, 2.305, 9.445], [9.828, 8.035, 9.868], [4.726, 1.982, 10.284], [9.058, 6.115, 8.451], [5.934, 1.656, 11.307], [5.565, 9.463, 7.375], [1.804, 0.98, 8.499], [0.46, 5.654, 10.369], [3.583, 2.873, 5.719], [0.832, 9.074, 6.381], [9.654, 2.855, 10.034], [8.568, 6.41, 6.941], [1.661, 10.333, 9.659], [7.041, 9.083, 7.936], [3.903, 4.361, 8.016], [2.292, 0.108, 14.309], [1.005, 6.893, 8.054], [4.42, 4.039, 6.502], [9.868, 6.897, 6.052], [7.662, 6.847, 10.869], [6.359, 2.444, 16.931], [9.535, 0.22, 5.372], [8.294, 2.97, 8.002], [2.783, 1.184, 11.673], [5.867, 0.374, 12.285], [8.001, 0.454, 5.905], [0.483, 0.132, 6.107], [3.167, 1.306, 5.928], [6.786, 10.088, 5.167], [8.024, 4.979, 6.318], [1.864, 4.996, 11.065], [5.852, 5.431, 11.987], [5.707, 4.344, 13.126], [7.524, 7.674, 7.183], [7.779, 2.079, 5.727], [0.487, 0.898, 7.554], [7.258, 8.968, 9.513], [0.859, 3.782, 11.854], [7.997, 10.326, 7.434], [5.934, 3.531, 6.709], [3.774, 6.914, 6.138], [8.108, 2.998, 9.61], [3.19, 2.392, 10.633], [4.899, 6.732, 15.257], [7.532, 3.424, 6.65], [4.328, 4.63, 13.938], [3.947, 5.738, 8.889], [5.308, 9.598, 5.778], [4.627, 8.132, 5.427], [0.841, 7.464, 6.53], [4.285, 0.281, 5.36], [4.059, 8.314, 17.422], [7.266, 1.809, 10.393], [0.234, 1.126, 11.67], [10.268, 2.69, 11.499], [4.343, 5.45, 5.674], [10.402, 6.647, 9.233], [6.616, 5.682, 10.556], [7.398, 4.334, 10.153], [3.12, 8.094, 13.853], [3.17, 3.867, 11.206], [2.831, 5.892, 10.002], [6.717, 0.903, 17.354], [1.712, 0.873, 5.296], [1.915, 9.144, 13.64], [5.776, 2.774, 12.617], [5.105, 3.015, 22.572], [10.905, 4.541, 15.996], [3.86, 1.207, 20.857], [10.305, 8.262, 24.527], [2.817, 8.2, 19.232], [1.102, 3.01, 24.155], [3.691, 8.263, 23.054], [6.354, 3.011, 24.157], [7.826, 10.011, 22.765], [8.156, 8.31, 18.807], [1.142, 1.443, 20.123], [10.354, 6.51, 22.569], [10.609, 9.981, 20.486], [10.305, 1.264, 24.527], [1.102, 6.51, 24.155], [1.103, 10.01, 24.156], [8.939, 1.261, 23.051], [2.67, 4.875, 18.957], [4.115, 8.399, 20.838], [5.253, 3.086, 20.276], [6.742, 5.719, 17.461], [10.354, 10.01, 22.57], [5.056, 8.264, 24.53], [8.095, 4.671, 18.834], [3.659, 2.982, 18.891], [5.056, 4.767, 24.531], [3.69, 4.764, 23.055], [5.386, 6.347, 20.584], [7.608, 3.138, 16.198], [2.246, 4.761, 24.577], [5.056, 1.264, 24.53], [10.306, 4.762, 24.528], [2.577, 6.513, 22.766], [4.111, 6.476, 19.054], [10.356, 3.011, 22.569], [7.499, 8.26, 24.575], [1.13, 4.587, 20.29], [7.827, 3.01, 22.766], [9.473, 8.25, 16.902], [6.353, 10.01, 24.156], [2.75, 1.178, 18.983], [9.273, 8.357, 20.845], [7.498, 1.26, 24.578], [9.402, 10.042, 18.87], [2.577, 3.011, 22.768], [2.577, 10.013, 22.767], [8.94, 4.761, 23.052], [5.097, 2.426, 15.913], [3.689, 1.262, 23.056], [10.593, 6.506, 20.414], [1.317, 8.277, 20.724], [8.939, 8.261, 23.052], [5.374, 10.287, 20.526], [3.896, 4.678, 20.888], [8.949, 2.842, 19.061], [5.105, 10.012, 22.572], [6.353, 6.51, 24.155], [7.826, 6.51, 22.765], [5.106, 6.514, 22.571], [9.183, 4.752, 20.888], [9.261, 1.155, 21.0], [2.248, 8.261, 24.579], [9.131, 6.504, 19.073], [6.418, 1.491, 20.597], [10.305, 2.983, 20.501], [6.5, 4.703, 20.342], [2.539, 1.363, 16.929], [2.248, 1.26, 24.579], [1.627, 9.823, 18.697], [7.498, 4.76, 24.577], [3.907, 5.078, 17.099], [6.802, 7.448, 19.995], [7.947, 8.593, 14.482], [1.532, 3.994, 17.551], [5.163, 10.164, 15.481], [1.447, 1.399, 15.399], [7.419, 9.918, 13.044], [4.32, 10.391, 18.747], [11.085, 8.618, 14.424], [6.854, 9.845, 19.281], [9.453, 7.868, 15.05], [8.574, 9.182, 11.825], [1.568, 9.376, 12.097], [1.566, 6.664, 18.85], [5.042, 6.583, 17.031], [9.333, 4.788, 17.208], [10.475, 0.573, 16.053], [10.61, 9.744, 17.391], [3.118, 6.175, 14.052], [7.79, 5.158, 15.872], [1.954, 3.189, 15.079], [6.684, 8.276, 17.18], [7.518, 1.093, 14.29], [6.256, 3.19, 18.393], [3.432, 3.324, 16.419], [2.206, 5.867, 12.508], [5.408, 1.173, 14.161], [5.567, 9.776, 17.16], [7.054, 4.359, 14.103], [9.371, 6.008, 14.959], [1.787, 5.928, 15.292], [8.28, 2.742, 14.267], [7.982, 1.064, 19.329], [9.976, 2.956, 15.068], [8.996, 2.807, 12.548]]}, "run_times": ["melt and quench of 2 cells with the learned potential PET-MAD, 64 runs (177 atoms): 2,523 to 6,088 s each on 4 vCPUs (AMD EPYC, Intel Xeon).", "r²SCAN relaxation, 128 runs (177 atoms): 108 to 919 s each on 16 vCPUs (AMD EPYC, Intel Xeon).", "HSE06 single point, 4 runs (177 atoms): 481 to 632 s each on 16 vCPUs (AMD EPYC)."]}